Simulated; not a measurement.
{"property": "capture of carriers at a defect's level", "host": "diamond", "formula": "C", "space_group": "Fd-3m", "defect": "Be on a site of C next to Be on a site of C", "symbol": "Be_C–Be_C", "level": "(-1/-2)", "series": ["Capture at the levels of Be_C–Be_C in diamond", "Capture at the (-1/-2) level of Be_C in diamond, alone and with a neighbouring defect"], "method": "Every value is calculated by DFT, and not measured, in our plane-wave PAW DFT code. Each is under its method's name: the screened hybrid HSE06; DD-r²SCAN, which is r²SCAN with a share of 1/ε∞ = 0.173 of unscreened exact exchange; the middle-range hybrid HISS; or plain r²SCAN, whose gap is too narrow. The cell has 216 sites, on r²SCAN's lattice, with a shifted 2×2×2 k-mesh and smooth cutoffs centred on 390 eV (HSE06, DD-r²SCAN, HISS and r²SCAN). Each charge's start came from a search of many sites, shapes and spins in r²SCAN and HSE06, on an earlier build. HSE06 relaxed those starts. To find two states that a downhill path joins, one charge's structure is then given the other charge and relaxed. Each method relaxed both states at those spins, and followed each along the line through the minima, with closed shells kept unpolarised. Lower electronic states were searched for at both minima's structures, and not at the other points. The points take a looser SCF tolerance than the default, which moved a test's energy by under 0.2 meV. Where the carrier leaves its orbital on the defect, the difference of the two curves is extended as a straight line. Levels have Kumagai and Oba's correction (Phys. Rev. B 89, 195205), and count from that method's own band edges. Cross-sections follow Alkauskas, Yan and Van de Walle (Phys. Rev. B 90, 075202), on each method's anharmonic curves. All take HSE06's electron–phonon coupling with the bands within 26 meV of the edge, uncorrected for the cell's charge, and a point charge's Sommerfeld factor at HSE06's harmonic mean mass. That analysis is by our own code. There is no spin–orbit coupling, dispersion term, vibrational entropy or narrowing of the gap by vibrations.", "lab_check": {"result": "This kind missed most of the marks that were set before it was compared with measurements. Only its levels passed. The figures are HSE06's, mostly for Si, Ge and GaN, and no gate oxide or silicon nitride was checked.", "levels": "Passed in HSE06 and DD-r²SCAN, and missed in the other two. 55 of 57 were found, and missed by 0.13 eV on average (10% of the gap), and by up to 0.67. DD-r²SCAN's missed by 0.13, HISS's by 0.18 and r²SCAN's by 0.28. Differences within a host missed by 0.14 eV, which is 90% of their mean size, though those over 0.2 eV had the right sign in 93% of pairs. The only three in oxides (Ga₂O₃ and ZnO) were all about 0.4 eV too shallow (34 to 71% of their depth). HSE06's gaps of GaN and AlN are 8% too narrow, and the other hybrids' 5 to 16% too wide. Oxides' gaps may be further off.", "relaxation_energies": "Missed. 20 were too large by 0.17 eV on average (53% of the measured mean), as an offset and not a factor, and the other hybrids' were larger still. In GaN about 0.07 eV of that comes from how the measured ones are defined. Changes within a host were good to 28%, and those over 0.1 eV had the right sign in 96% of pairs. Ten phonon energies were 37% too low, largely as they leave out the ions beyond the cell.", "light": "Missed. All 16 energies were too low, by 0.45 eV on average (17%; DD-r²SCAN's missed by 12% and HISS's by 11%) and by up to 1.3 in ZnO, though changes over 0.2 eV within a host all had the right sign. Ten widths in GaN were within 11% on average, but their order was unreliable.", "cross_sections": "Missed badly. 30 of 44 got a value. The 16 that release under three times their relaxation energy were off by a median factor of 10, and by up to 10⁵. The other 14 were off by a median factor of about 6,000, and by up to 10¹⁰ or more, nearly all too low, as were all 7 at attractive centres.", "barriers": "Missed. The cross-sections' own had a value for only 11, which missed by 0.02 eV on average, or as much as their size. Of the 16 classical barriers on the curves, 8 were under 0.1 eV, and the rest were 0.12 to 2.3 eV. So a high barrier or a small cross-section here doesn't show that the real capture is slow."}, "known_error": "A random sample, of 69 levels of 25 defects, was repeated in HSE06 in a cell about twice as large, at one k-point. In gaps over 2 eV the levels moved by 0.3% of the gap on average, the relaxation energies by 1.5% of their mean and the barriers by 5% of theirs. In narrower gaps those were 1.3%, 7% and 27%, the last mostly in a few cases. Cross-sections typically moved under twofold, but at worst by over 10⁵ (in Ge). By the later, fuller set of those repeats, about one in nine distances between the minima, and one in seven Huang–Rhys factors, moved by 10% or more. Searching 26 crossings in all coordinates changed their barriers by about 20% of their mean, and lowered 5 by over 0.1 eV. In a small cell, VASP's HSE06 repeated 172 sums of the two relaxation energies to 0.3% of their mean in the wider gaps, and to 0.5% in the narrower. In one more it ended in another electronic state, and was 55% higher. A barrier that rests on an extended curve is rough. Searching 61 defects again, with three times the random moves, found a lower state at 7 of their 183 stable charges (4%).", "definitions": "Q is the mass-weighted distance along the straight line from the higher charge's minimum (x = 0) to the lower's (x = 1). A charge's relaxation energy is its energy at the other's structure above its own minimum. Its phonon energy is from the cell's curvature along Q about that minimum, and its Huang–Rhys factor counts the phonons in its relaxation. A barrier on the curves is the least classical energy at which the two states meet, with the carrier at its band's edge. Tunnelling or a crossing off the line can make a real activation energy far lower, and a repulsive centre's field adds to it. Marcus's is (released − λ)²/4λ, for the mean relaxation energy λ, where the two are within twofold. A capture is inverted if it releases more than the final charge's relaxation energy. Light's energies are vertical ones, between the level and that band's edge. They're given where they lie in the gap and both charges keep the carrier on the defect, and don't show that it glows. A width is at half height, for a Gaussian. It takes one vibration along the line for all those in the cell, and so is narrower than they would give wherever soft and stiff ones both take part. A cross-section is for direct capture by many phonons alone, into one final structure, and is the coefficient over √(3kT/m), with the density-of-states mass. It leaves out capture through excited or hydrogen-like states, other vibrations, Auger capture and light, so a real one can be far larger. The carrier is taken to be in its band, though many oxides trap holes by themselves. A host's atom between the sites, with an empty site beside it, has sometimes just swung aside by about 1 Å, with its bonds whole. A small v is a vacancy.", "notes_with_values_in_HSE06_unless_they_name_another_method": ["Some of these results are doubtful; see the notes after them."], "band_gap_eV": {"HSE06": 5.29, "DD-r²SCAN": 5.59, "HISS": 6.02, "r²SCAN": 4.36}, "level_above_valence_band_eV": {"HSE06": 1.74, "DD-r²SCAN": 1.84, "HISS": 1.9, "r²SCAN": 1.42}, "distance_between_the_minima_u½Å": {"HSE06": 1.31, "DD-r²SCAN": 1.31, "HISS": 1.38, "r²SCAN": 1.04}, "longest_move_of_an_atom_Å": {"HSE06": 0.33, "DD-r²SCAN": 0.33, "HISS": 0.36, "r²SCAN": 0.26}, "states": [{"charge": -1, "net_spin_μB": 1, "structure_in_HSE06": "One Be lies on a 4-fold site of C, with 3 C at 1.64 to 1.77 Å and 1 Be at 1.93 Å. One Be lies 0.49 Å from a 4-fold site of C, with 3 C at 1.58 to 1.60 Å and 1 Be at 1.93 Å. Those two atoms are 1.93 Å apart.", "relaxation_energy_eV": {"HSE06": 0.19, "DD-r²SCAN": 0.19, "HISS": 0.29, "r²SCAN": 0.06}, "phonon_energy_meV": {"HSE06": 43, "DD-r²SCAN": 44, "HISS": 48, "r²SCAN": 38}, "Huang_Rhys_factor": {"HSE06": 4.4, "DD-r²SCAN": 4.4, "HISS": 6.0, "r²SCAN": 1.6}}, {"charge": -2, "net_spin_μB": 0, "structure_in_HSE06": "One Be lies on a 4-fold site of C, with 3 C at 1.60 Å and 1 Be at 2.00 Å. One Be lies on a 4-fold site of C, with 3 C at 1.60 Å and 1 Be at 2.00 Å. Those two atoms are 2.00 Å apart.", "relaxation_energy_eV": {"HSE06": 0.45, "DD-r²SCAN": 0.48, "HISS": 0.65, "r²SCAN": 0.26}, "phonon_energy_meV": {"HSE06": 47, "DD-r²SCAN": 48, "HISS": 56, "r²SCAN": 43}, "Huang_Rhys_factor": {"HSE06": 9.6, "DD-r²SCAN": 9.9, "HISS": 12.0, "r²SCAN": 6.0}}], "electron_capture": {"reaction": "Be_C–Be_C(-1) + e⁻ → Be_C–Be_C(-2)", "centre": "repulsive", "energy_released_eV": {"HSE06": 3.55, "DD-r²SCAN": 3.74, "HISS": 4.12, "r²SCAN": 2.94}, "barrier_on_the_curves_eV": {"HSE06": "over 2.5", "DD-r²SCAN": "over 2.5", "HISS": "over 2.5", "r²SCAN": "over 2.5"}, "emitted_light_eV": {"HSE06": 3.1, "DD-r²SCAN": 3.26, "HISS": 3.47, "r²SCAN": 2.67}, "its_width_at_0_K_eV": {"HSE06": 0.37, "DD-r²SCAN": 0.39, "HISS": 0.46, "r²SCAN": 0.29}, "absorbed_light_that_frees_the_carrier_eV": {"HSE06": 3.74, "DD-r²SCAN": 3.94, "HISS": 4.4, "r²SCAN": 3.0}, "doubts_on_the_cross_section": "In HSE06 the capture releases over three times its relaxation energy, where one vibration gives far too little, and other routes usually take over.", "direct_multiphonon_cross_section_at_300_K_cm²": {"HSE06": "under 1e-24", "DD-r²SCAN": "under 1e-24", "HISS": "under 1e-24", "r²SCAN": "under 1e-24"}, "in_HSE06": {"coupling_eV_per_u½Å": 0.0072, "coupling_taken_at": "Be_C–Be_C(-2)", "Sommerfeld_factor_at_300_K": 0.00065}}, "hole_capture": {"reaction": "Be_C–Be_C(-2) + h⁺ → Be_C–Be_C(-1)", "centre": "attractive", "energy_released_eV": {"HSE06": 1.74, "DD-r²SCAN": 1.84, "HISS": 1.9, "r²SCAN": 1.42}, "barrier_on_the_curves_eV": {"HSE06": "not found, as the level stops moving", "DD-r²SCAN": "not found, as the level stops moving", "HISS": "not found, as the level stops moving", "r²SCAN": "not found, as the level stops moving"}, "emitted_light_eV": {"HSE06": 1.55, "DD-r²SCAN": 1.65, "HISS": 1.62, "r²SCAN": 1.36}, "its_width_at_0_K_eV": {"HSE06": 0.09, "DD-r²SCAN": 0.09}, "absorbed_light_that_frees_the_carrier_eV": {"HSE06": 2.19, "DD-r²SCAN": 2.32, "HISS": 2.55, "r²SCAN": 1.68}, "no_cross_section": "The curves give none."}, "agreement_between_methods": {"the_level_lies": {"in the gap's lower half": "HSE06, DD-r²SCAN, HISS and r²SCAN"}, "the_electron's_capture_is": {"inverted": "HSE06, DD-r²SCAN, HISS and r²SCAN"}, "the_hole's_capture_is": {"inverted": "HSE06, DD-r²SCAN, HISS and r²SCAN"}, "range_of_λ_among_the_hybrids_as_percent_of_its_mean": 39}, "atoms_in_HSE06": {"orbital_that_takes_the_carrier": "By Löwdin's projections at x = 0.5 and one k-point, which can make like atoms differ, it has 28% on C6 (mostly p), 10% on C3 (mostly p), 7% on C5 (mostly p) and 7% on C4 (mostly p), and 10% on the half of the atoms that is furthest from the defect.", "bonds_and_near_distances_that_change_most_Å_from_-1_to_-2": ["C6–Be1 1.772 → 1.605", "Be1–Be2 1.934 → 1.998", "C5–Be1 1.644 → 1.605", "C4–Be1 1.644 → 1.605", "C3–C7 1.563 → 1.536", "C8–C5 1.529 → 1.507"], "columns": "atom | place at x = 0, in Å from the defect's middle | move to x = 1, in Å | moments at x = 0 and 1, in μB", "nearest_atoms": ["Be1 | 0.60 -0.54 0.54 | 0.12 -0.22 0.22 | 0.06 0.00", "Be2 | -0.60 0.54 -0.54 | 0.17 -0.14 0.14 | 0.01 0.00", "C1 | -1.24 -0.75 -1.21 | -0.01 0.02 0.00 | 0.02 0.00", "C2 | -1.24 1.21 0.75 | 0.00 0.00 -0.02 | 0.02 0.00", "C3 | 0.71 1.19 -1.19 | -0.02 0.01 -0.01 | 0.05 0.00", "C4 | 1.51 -1.58 -0.35 | 0.02 0.01 -0.02 | 0.07 0.00", "C5 | 1.51 0.35 1.58 | 0.02 0.02 -0.01 | 0.07 0.00", "C6 | -0.39 -1.57 1.57 | -0.01 0.01 -0.01 | 0.28 0.00", "C7 | -0.28 2.05 -2.05 | 0.00 0.00 0.00 | 0.01 0.00", "C8 | 2.38 1.18 0.64 | 0.00 0.01 0.00 | 0.02 0.00"]}, "curves_in_HSE06": {"columns": "x | Q in u½Å | the cell's energy in eV above its own minimum, of Be_C–Be_C(-1) | of Be_C–Be_C(-2). Brackets mark a point that the curve leaves out, as one charge's electrons are changing their state there or before it, and a dash one that wasn't obtained.", "points": ["-2.14 | -2.79 | 2.606 | 5.174", "-1.59 | -2.08 | 1.401 | 3.479", "-1.09 | -1.42 | 0.618 | 2.186", "-0.67 | -0.88 | 0.220 | 1.355", "0.00 | 0.00 | 0.000 | 0.450", "0.25 | 0.33 | 0.021 | 0.248", "0.50 | 0.65 | 0.071 | 0.109", "0.75 | 0.98 | 0.131 | 0.027", "1.00 | 1.31 | 0.191 | 0.000", "1.57 | 2.05 | (0.192) | 0.155", "2.10 | 2.74 | – | 0.635", "2.58 | 3.37 | – | 1.417", "3.09 | 4.03 | – | 2.599"]}, "host_crystal": {"primitive_cell_Å": ["0.0000 1.7799 -1.7799", "-1.7799 -1.7799 0.0000", "0.0000 1.7799 1.7799"], "supercell_matrix": [[-3, 0, 3], [-3, 0, -3], [-3, -6, -3]], "nearest_image_Å": 10.7, "means_over_directions_in_r²SCAN": {"optical_permittivity": 5.78, "static_permittivity": 5.78}, "masses_of_one_band_and_valley_in_HSE06": {"electron": {"density_of_states": 0.48, "harmonic_mean": 0.37}, "hole": {"density_of_states": 0.61, "harmonic_mean": 0.33}}}, "notes_on_the_results": {"notes_with_values_in_HSE06_unless_they_name_another_method": ["In HSE06, DD-r²SCAN, HISS and r²SCAN the level stops moving along the line before it reaches the valence band. An excited state, which an extended curve may follow, or other motions could still take it there, so this doesn't show that holes are captured slowly."]}, "run_times": ["HSE06 relaxation and search for lower electronic states in our DFT code, 3 runs (216 atoms): 22 to 47 s each on one H100.", "HSE06 in our DFT code: both charges' relaxations, the points of both curves, and the searches for lower electronic states (216 atoms): 179 s on one H100.", "HSE06 relaxation of the perfect supercell, and band edges in the primitive cell, in our DFT code (216 atoms): 9 s on one H200.", "HSE06 electron–phonon couplings with the band edges in our DFT code (216 atoms): 96 s on one H100.", "DD-r²SCAN in our DFT code: both charges' relaxations, the points of both curves, and the searches for lower electronic states (216 atoms): 219 s on one H100.", "DD-r²SCAN relaxation of the perfect supercell, and band edges in the primitive cell, in our DFT code (216 atoms): 15 s on one H200.", "HISS in our DFT code: both charges' relaxations, the points of both curves, and the searches for lower electronic states (216 atoms): 269 s on one H100.", "HISS relaxation of the perfect supercell, and band edges in the primitive cell, in our DFT code (216 atoms): 27 s on one H200.", "r²SCAN in our DFT code: both charges' relaxations, the points of both curves, and the searches for lower electronic states (216 atoms): 803 s on 32 vCPUs (Intel Xeon 6975P-C).", "r²SCAN relaxation of the perfect supercell, and band edges in the primitive cell, in our DFT code (216 atoms): 27 s on 32 vCPUs (Intel Xeon)."]}